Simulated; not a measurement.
{"formula": "Ba6Pd2O", "space_group": "C2/c", "property": "electric field gradients and quadrupole couplings", "method": {"name": "r²SCAN", "program": "dft", "known_error": "In our tests on 74 crystals, none a known magnet or with a U, 83 quadrupole couplings lay typically 10% from the measured ones, but small ones can be far off, and in four salts with nearly degenerate d orbitals Fe's Mössbauer splittings were mostly 1.6 to 3 times too large."}, "notes": ["The gradients are those of the magnetic state, whose order, uneven filling of the orbitals or slight distortion can give a site a gradient or an asymmetry that the structure's symmetry forbids.", "The remaining notes are on the crystal's structure and ground state.", "r²SCAN can give a metal moments that are too large, or that the real one lacks, and can choose the wrong order."], "caution": "Some of these results are doubtful; see the notes after them.", "values": {"sites": null}, "structure": {"cell": {"a": 14.182, "b": 19.352, "c": 6.574, "beta": 116.15}, "sites": [["Ba", "8f", 0.1099, 0.2474, 0.0833], ["Ba", "8f", 0.1187, 0.096, 0.6543], ["Ba", "8f", 0.1206, 0.4243, 0.5985], ["Pd", "8f", 0.1296, 0.4104, 0.1011], ["O", "4e", 0, 0.8269, 0.25]], "relaxed_in": "r²SCAN", "starting_structure": "a calculated one from the Alexandria database"}, "ground_state": {"method": "r²SCAN", "program": "dft", "energy_above_hull_meV_per_atom": 49, "magnetic_order": "ferromagnetic", "kind_of_order_is_decided_in_this_method": false}, "notes_on_the_results": {"notes": ["The gradients are for atoms at rest. Vzz is the tensor's principal value of largest size, in 10²¹ V/m², and η its asymmetry. C_Q is the size of eQVzz/h, for ¹⁷O, which has spin 5/2 and Q = −25.6 mb (Stone, IAEA, INDC(NDS)-0833, 2021). A site's number counts its element's sites in the structure's order. None is given as a value, since a gradient at O didn't settle.", "The gradient at O didn't settle, since its Vzz of about −0.41 changes by 0.38 on a coarser mesh of k-points.", "Vzz at other sites: Ba1 −18.4, Ba2 −17.4, Ba3 −5.53, Pd −2.49. Vzz at Pd is unsure, since it's what is left of large parts that cancel, on which our codes have disagreed.", "At another element's site that isn't called unsure, a coarser mesh of k-points may change the gradient by up to a quarter, or by 0.04 × 10²¹ V/m² where it is small.", "The remaining notes are on the crystal's structure and ground state.", "The magnetic order is undecided, since a rougher run with opposed spins, which are slight within the atomic spheres, ended near or below parallel spins and wasn't followed up."]}, "run_times": {"this_property": ["r²SCAN single point with electric field gradients, with its SCF unconverged, 2 runs (18 atoms, 288 k-points, spin-polarised): 15 to 17 min each on 16 vCPUs (AMD EPYC).", "r²SCAN single point with electric field gradients (18 atoms, 288 k-points, spin-polarised): 60 min on 32 vCPUs (Intel Xeon).", "r²SCAN single point with electric field gradients (18 atoms, 128 k-points, spin-polarised): 6.2 min on 16 vCPUs (AMD EPYC).", "Together these used 42 vCPU-hours."]}}